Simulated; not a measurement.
{"material": "amorphous B₂O₃ on monolayer MoTe₂", "family": "amorphous insulators on monolayer channels", "design": {"channel": "MoTe2", "host": "B", "guest": null, "share": 0.3, "nitrogen": 0}, "what": "one periodic stack of amorphous B₂O₃ and monolayer MoTe₂, with two interfaces", "formula": "Mo12B72H8O112Te24", "method": "A stack is periodic, with one perfect trigonal prismatic sheet of 12 formula units between the two faces of a film of the insulator. The film was melted and quenched alone by the learned potential PET-MAD, with every mass set to 25 u, and four hydrogens on each face, which extra anions balance (two H₂O in an oxide). Restraints kept it within 21 Å, the anions apart, and each hydrogen on an anion near its face. That potential, with D3's dispersion, laid the sheet on the film and set the stack's height. Then r²SCAN+rVV10 relaxed its atoms for up to about eight steps at Γ, and r²SCAN at one other k-point lined up the sheet and the film's middle by the potentials at their atoms. The insulator's edges are medians over 6 cells of the glass alone, which PET-MAD quenched and r²SCAN relaxed. They are from PBE0 with 1/ε∞ of exact exchange, in one snapshot of PET-MAD's zero-point and 300 K vibrations. The sheet is cut from the 2H crystal, as r²SCAN+rVV10 relaxes that. Its edges are the free sheet's in HSE06, each moved as spin–orbit coupling moves r²SCAN's. The code is our DFT code, but for the crystal, the spin–orbit shifts and the glass's ε∞, which are VASP's.", "check_against_measurements": {"summary": "This method failed its check, against 20 barriers for holes by photoemission on MoS₂ and WS₂ of one or more layers. A change of insulator was 1.31 eV off (root mean square), where 0.5 was allowed and predicting no change gives 1.28. The values were 1.0 eV off, and the worst, one each of TiO₂ and ZnO, 2.5 eV. Three changes of channel on silica were 0.95 eV off, against 0.57. Six conduction edges by internal photoemission were from 0.4 eV too low to 1.4 eV too high. These figures are from before hydrogen was tethered to the anions in the melt. The channel's gap, which the barrier for electrons subtracts, is unchecked, as are the density, the permittivity and the bonds.", "properties": {}}, "caveats": ["The barriers rest on the dipoles of the film's faces, which the potential and the assumed amount of hydrogen set, and the standard errors leave that out. The potential feels no long-range field, and nothing keeps a film unpolarised. So a stack's barriers are for the film's middle, between faces whose own can differ by 2 eV. An insulator that is grown on a sheet may meet it quite differently, and its screening of the sheet's gap isn't included.", "A stack has a gap if r²SCAN gives it over 0.3 eV at its one k-point. The others are averaged in, and the mean is unsound if they are the majority.", "By our own rule, a cell is partly crystallised if its cations' strongest Bragg peak is over half a perfect crystal's. Glassy ones have 0.15 to 0.4 of it, and some lie between.", "The hybrid's gaps of these glasses can miss those of real films by about 2 eV either way. Silica's is 9.9 eV against a measured 8.9 (Afanas'ev and Stesmans, 2000).", "The quick quench leaves defects in some films, such as molecules of water, or silicon with under four anions."], "this_stack": {"electron_barrier_ev": 2.875, "hole_barrier_ev": 6.136, "r2scan_gap_at_one_k_point_ev": 1.532}, "mean_of_all_stacks": {"electron_barrier_ev": 3.037, "hole_barrier_ev": 5.974, "percent_with_a_gap": 100.0}, "partly_crystallised": false, "strongest_bragg_peak_of_the_cations": 0.095, "closest_pair_across_without_hydrogen": {"atoms": "Te–O", "angstrom": 3.32}, "hydrogens_on_no_anion": 0, "quench_ps": 14.7, "structure_from_learned_potential": {"lattice_angstrom": [[12.271, 0.0, 0.0], [-6.135, 10.627, 0.0], [0.0, 0.0, 27.895]], "sites_fractional": [["Mo", 0.1575, 0.6464, 0.0552], ["Te", 0.8239, 0.3118, 0.9896], ["Te", 0.8249, 0.3135, 0.1187], ["Mo", 0.3247, 0.9798, 0.0548], ["Te", 0.9925, 0.6464, 0.99], ["Te", 0.9902, 0.6465, 0.1192], ["Mo", 0.1582, 0.1458, 0.054], ["Te", 0.8253, 0.8123, 0.99], ["Te", 0.8258, 0.8133, 0.1187], ["Mo", 0.3245, 0.4793, 0.0547], ["Te", 0.9906, 0.1454, 0.99], ["Te", 0.9908, 0.1455, 0.1177], ["Mo", 0.4904, 0.8119, 0.0557], ["Te", 0.158, 0.4803, 0.9903], ["Te", 0.1573, 0.4787, 0.1189], ["Mo", 0.4909, 0.3124, 0.0541], ["Te", 0.1593, 0.9796, 0.9894], ["Te", 0.1581, 0.9805, 0.1192], ["Mo", 0.6584, 0.6461, 0.0544], ["Te", 0.3245, 0.3132, 0.9899], ["Te", 0.3242, 0.3119, 0.1187], ["Mo", 0.8247, 0.9785, 0.0544], ["Te", 0.4907, 0.6462, 0.9904], ["Te", 0.492, 0.6451, 0.1193], ["Mo", 0.6581, 0.1463, 0.0548], ["Te", 0.3245, 0.8121, 0.9909], ["Te", 0.3236, 0.8133, 0.1196], ["Mo", 0.825, 0.4797, 0.054], ["Te", 0.4916, 0.1456, 0.99], ["Te", 0.4914, 0.1468, 0.119], ["Mo", 0.9925, 0.8137, 0.0543], ["Te", 0.6578, 0.4788, 0.9894], ["Te", 0.6579, 0.4784, 0.118], ["Mo", 0.9908, 0.3129, 0.0542], ["Te", 0.6565, 0.9771, 0.9915], ["Te", 0.6587, 0.9797, 0.1192], ["B", 0.1601, 0.9001, 0.599], ["O", 0.8491, 0.3849, 0.6959], ["B", 0.0207, 0.4241, 0.5746], ["B", 0.1361, 0.5878, 0.5152], ["O", 0.7241, 0.9953, 0.4545], ["O", 0.2161, 0.173, 0.3997], ["B", 0.1692, 0.0941, 0.567], ["O", 0.5498, 0.1337, 0.6134], ["O", 0.5213, 0.6109, 0.4986], ["O", 0.2979, 0.7142, 0.4049], ["O", 0.035, 0.0151, 0.4396], ["O", 0.1326, 0.374, 0.7179], ["O", 0.7775, 0.2488, 0.7896], ["O", 0.5846, 0.4357, 0.7209], ["O", 0.153, 0.8754, 0.2433], ["O", 0.1156, 0.232, 0.4592], ["B", 0.2702, 0.6542, 0.4477], ["O", 0.4684, 0.0562, 0.3673], ["B", 0.3495, 0.1497, 0.2859], ["B", 0.51, 0.1736, 0.809], ["B", 0.0252, 0.1082, 0.4643], ["O", 0.6974, 0.0246, 0.7891], ["B", 0.5076, 0.0045, 0.6159], ["B", 0.7853, 0.0082, 0.8117], ["B", 0.4488, 0.3572, 0.3353], ["B", 0.9999, 0.0677, 0.2412], ["O", 0.0409, 0.5659, 0.7162], ["O", 0.4768, 0.9749, 0.4432], ["O", 0.2414, 0.0933, 0.2596], ["O", 0.8474, 0.0857, 0.8507], ["O", 0.3511, 0.634, 0.4746], ["B", 0.9027, 0.566, 0.2931], ["O", 0.5935, 0.6371, 0.5793], ["O", 0.6637, 0.104, 0.4], ["O", 0.6824, 0.395, 0.6562], ["O", 0.5616, 0.4316, 0.5647], ["O", 0.6277, 0.5649, 0.3998], ["O", 0.6157, 0.8559, 0.6248], ["B", 0.255, 0.4194, 0.7303], ["O", 0.0224, 0.4049, 0.3102], ["O", 0.32, 0.8514, 0.4972], ["B", 0.3364, 0.6, 0.6749], ["O", 0.6497, 0.2064, 0.6935], ["O", 0.5268, 0.7324, 0.7812], ["B", 0.8976, 0.888, 0.81], ["B", 0.7577, 0.6277, 0.2572], ["B", 0.5698, 0.5178, 0.7495], ["B", 0.3057, 0.1582, 0.823], ["O", 0.7439, 0.8407, 0.2834], ["O", 0.2078, 0.394, 0.3192], ["O", 0.246, 0.3794, 0.4015], ["B", 0.8913, 0.648, 0.5254], ["B", 0.0761, 0.5339, 0.3123], ["B", 0.4339, 0.6526, 0.808], ["B", 0.2566, 0.2864, 0.6007], ["O", 0.1893, 0.0661, 0.8371], ["O", 0.2434, 0.9018, 0.5662], ["B", 0.0031, 0.7937, 0.6591], ["O", 0.9207, 0.8111, 0.7815], ["O", 0.955, 0.5787, 0.4043], ["B", 0.8157, 0.9664, 0.292], ["B", 0.8319, 0.8261, 0.5289], ["B", 0.2135, 0.7022, 0.3703], ["B", 0.9736, 0.036, 0.6861], ["O", 0.7703, 0.8564, 0.4945], ["O", 0.2442, 0.7587, 0.8576], ["O", 0.2809, 0.3474, 0.7606], ["O", 0.3487, 0.2853, 0.8283], ["O", 0.9328, 0.224, 0.7499], ["B", 0.2435, 0.8135, 0.5362], ["B", 0.4586, 0.3143, 0.564], ["O", 0.0114, 0.2138, 0.3347], ["O", 0.636, 0.6433, 0.7396], ["B", 0.1365, 0.0474, 0.4102], ["O", 0.5883, 0.5201, 0.6441], ["O", 0.1289, 0.9933, 0.597], ["B", 0.9675, 0.1768, 0.8628], ["O", 0.2315, 0.5508, 0.6465], ["O", 0.8234, 0.0128, 0.337], ["O", 0.1669, 0.6879, 0.5457], ["O", 0.7062, 0.6374, 0.2995], ["O", 0.0363, 0.1638, 0.6935], ["O", 0.0257, 0.971, 0.2424], ["O", 0.907, 0.7955, 0.6351], ["B", 0.545, 0.8464, 0.5849], ["B", 0.9616, 0.8477, 0.7356], ["B", 0.6339, 0.4615, 0.3874], ["B", 0.5464, 0.671, 0.5415], ["O", 0.9144, 0.9931, 0.6437], ["O", 0.2622, 0.388, 0.6224], ["O", 0.0653, 0.7804, 0.439], ["O", 0.8725, 0.1528, 0.4008], ["O", 0.9809, 0.2865, 0.8802], ["O", 0.1723, 0.7863, 0.3657], ["O", 0.8834, 0.0455, 0.2549], ["O", 0.9405, 0.5657, 0.6445], ["O", 0.493, 0.4737, 0.7887], ["B", 0.5839, 0.6444, 0.3898], ["O", 0.0727, 0.1658, 0.8578], ["O", 0.3816, 0.1192, 0.8034], ["B", 0.142, 0.9795, 0.2486], ["O", 0.1792, 0.6034, 0.3395], ["O", 0.6292, 0.0791, 0.8905], ["B", 0.7517, 0.0826, 0.4197], ["O", 0.9716, 0.9436, 0.8493], ["O", 0.495, 0.925, 0.5807], ["O", 0.1494, 0.1896, 0.5824], ["B", 0.5586, 0.796, 0.6662], ["B", 0.8965, 0.301, 0.7723], ["B", 0.9859, 0.6531, 0.4449], ["B", 0.288, 0.405, 0.3546], ["O", 0.4792, 0.8577, 0.8625], ["O", 0.7139, 0.641, 0.2139], ["O", 0.3473, 0.5339, 0.7134], ["O", 0.8529, 0.8879, 0.5712], ["O", 0.4243, 0.0983, 0.2892], ["O", 0.36, 0.0593, 0.4776], ["O", 0.0913, 0.4714, 0.534], ["O", 0.6278, 0.8134, 0.7065], ["O", 0.1454, 0.6343, 0.7893], ["O", 0.8328, 0.5084, 0.3326], ["O", 0.1107, 0.8161, 0.6353], ["B", 0.9072, 0.5296, 0.5975], ["B", 0.5824, 0.5274, 0.5953], ["B", 0.0338, 0.2519, 0.7212], ["O", 0.508, 0.9895, 0.6661], ["O", 0.9233, 0.076, 0.4921], ["O", 0.9336, 0.6041, 0.4888], ["O", 0.9792, 0.4241, 0.7838], ["O", 0.0213, 0.5879, 0.2861], ["B", 0.3598, 0.8486, 0.8665], ["B", 0.8419, 0.5116, 0.3819], ["B", 0.4575, 0.6326, 0.4627], ["O", 0.2242, 0.1002, 0.524], ["B", 0.3748, 0.3706, 0.7923], ["O", 0.5527, 0.3676, 0.3572], ["O", 0.583, 0.2853, 0.8314], ["B", 0.3439, 0.1289, 0.5116], ["B", 0.054, 0.5386, 0.7626], ["B", 0.3861, 0.964, 0.4735], ["O", 0.3995, 0.97, 0.8858], ["O", 0.6133, 0.0992, 0.3032], ["O", 0.0606, 0.375, 0.6097], ["O", 0.3661, 0.281, 0.5984], ["O", 0.9821, 0.9644, 0.7218], ["O", 0.8651, 0.7408, 0.5155], ["O", 0.7323, 0.4526, 0.4068], ["B", 0.8928, 0.8906, 0.6169], ["B", 0.9007, 0.1299, 0.3564], ["O", 0.4953, 0.6499, 0.4167], ["O", 0.9119, 0.4286, 0.5794], ["B", 0.5172, 0.9792, 0.8797], ["B", 0.945, 0.5054, 0.6848], ["B", 0.1312, 0.8412, 0.3983], ["B", 0.1817, 0.4347, 0.626], ["O", 0.6341, 0.7341, 0.3543], ["B", 0.0788, 0.0594, 0.8482], ["O", 0.994, 0.7775, 0.7079], ["O", 0.8022, 0.9108, 0.7979], ["B", 0.1937, 0.2623, 0.4207], ["O", 0.0853, 0.5519, 0.8696], ["O", 0.5251, 0.7696, 0.5473], ["B", 0.5043, 0.0882, 0.3206], ["B", 0.1608, 0.6432, 0.8381], ["O", 0.4306, 0.716, 0.664], ["B", 0.7271, 0.3303, 0.6816], ["O", 0.0871, 0.1841, 0.2249], ["B", 0.5705, 0.1203, 0.6622], ["O", 0.379, 0.2646, 0.3037], ["B", 0.0797, 0.3383, 0.3234], ["B", 0.6184, 0.4511, 0.6732], ["O", 0.8733, 0.6006, 0.5708], ["B", 0.8063, 0.9754, 0.4809], ["O", 0.5592, 0.1018, 0.7929], ["B", 0.5975, 0.7297, 0.7429], ["O", 0.3432, 0.5798, 0.8321], ["O", 0.854, 0.6028, 0.2561], ["O", 0.4111, 0.4433, 0.345], ["B", 0.6802, 0.1273, 0.79], ["O", 0.4482, 0.2339, 0.5283], ["B", 0.5361, 0.0459, 0.4041], ["O", 0.1514, 0.6058, 0.4666], ["B", 0.6942, 0.7379, 0.3136], ["O", 0.1585, 0.9613, 0.3884], ["H", 0.0739, 0.7983, 0.2402], ["H", 0.654, 0.6692, 0.2172], ["H", 0.0567, 0.2424, 0.2279], ["H", 0.6229, 0.121, 0.2698], ["H", 0.0221, 0.4776, 0.8532], ["H", 0.5363, 0.3265, 0.8399], ["H", 0.0681, 0.3482, 0.8862], ["H", 0.7038, 0.0758, 0.8814]]}, "structure_after_r2scan": {"lattice_angstrom": [[12.271, 0.0, 0.0], [-6.135, 10.627, 0.0], [0.0, 0.0, 27.895]], "sites_fractional": [["Mo", 0.1439, 0.5726, 0.0569], ["Te", 0.8089, 0.2376, 0.9928], ["Te", 0.8105, 0.238, 0.1225], ["Mo", 0.3091, 0.9037, 0.0575], ["Te", 0.9755, 0.5706, 0.9927], ["Te", 0.9768, 0.5721, 0.1214], ["Mo", 0.1444, 0.0716, 0.0569], ["Te", 0.8092, 0.7365, 0.992], ["Te", 0.8108, 0.7387, 0.1219], ["Mo", 0.309, 0.4028, 0.0575], ["Te", 0.976, 0.071, 0.9927], ["Te", 0.9742, 0.0684, 0.1201], ["Mo", 0.4752, 0.7384, 0.0571], ["Te", 0.1436, 0.4047, 0.993], ["Te", 0.1427, 0.4052, 0.1213], ["Mo", 0.4759, 0.2395, 0.0582], ["Te", 0.1439, 0.9047, 0.9923], ["Te", 0.1425, 0.9046, 0.1215], ["Mo", 0.6448, 0.5716, 0.0576], ["Te", 0.3106, 0.2382, 0.9925], ["Te", 0.3085, 0.2371, 0.1226], ["Mo", 0.8078, 0.9017, 0.0564], ["Te", 0.4766, 0.5708, 0.9934], ["Te", 0.4764, 0.5713, 0.1213], ["Mo", 0.6447, 0.0718, 0.058], ["Te", 0.3099, 0.739, 0.9922], ["Te", 0.3092, 0.7377, 0.122], ["Mo", 0.8092, 0.4033, 0.0576], ["Te", 0.4774, 0.0732, 0.9947], ["Te", 0.4763, 0.0713, 0.1221], ["Mo", 0.976, 0.7386, 0.0568], ["Te", 0.643, 0.4041, 0.9931], ["Te", 0.6437, 0.4049, 0.1224], ["Mo", 0.9754, 0.2381, 0.0571], ["Te", 0.6419, 0.9048, 0.9927], ["Te", 0.6431, 0.9033, 0.1217], ["B", 0.1645, 0.9276, 0.5923], ["O", 0.8423, 0.3997, 0.6932], ["B", 0.0269, 0.4516, 0.5777], ["B", 0.1517, 0.6182, 0.519], ["O", 0.7254, 0.0079, 0.4439], ["O", 0.2329, 0.192, 0.3969], ["B", 0.1688, 0.1166, 0.5578], ["O", 0.5219, 0.1365, 0.6215], ["O", 0.5273, 0.6351, 0.5012], ["O", 0.2947, 0.7173, 0.4037], ["O", 0.0387, 0.0323, 0.4285], ["O", 0.1386, 0.3884, 0.7174], ["O", 0.7774, 0.2557, 0.7874], ["O", 0.5786, 0.4493, 0.7257], ["O", 0.2009, 0.9315, 0.2572], ["O", 0.1181, 0.2467, 0.4518], ["B", 0.2731, 0.6686, 0.4481], ["O", 0.4624, 0.0521, 0.3551], ["B", 0.3861, 0.1966, 0.2886], ["B", 0.5101, 0.1797, 0.8075], ["B", 0.0273, 0.1226, 0.4546], ["O", 0.6981, 0.0319, 0.7872], ["B", 0.4961, 0.0116, 0.6236], ["B", 0.7852, 0.0144, 0.81], ["B", 0.4844, 0.4017, 0.3399], ["B", 0.0174, 0.0922, 0.2422], ["O", 0.0342, 0.5793, 0.7138], ["O", 0.4758, 0.9911, 0.4342], ["O", 0.2611, 0.1416, 0.2788], ["O", 0.8503, 0.0925, 0.8477], ["O", 0.355, 0.6504, 0.4753], ["B", 0.8901, 0.5572, 0.2977], ["O", 0.575, 0.6456, 0.5847], ["O", 0.6604, 0.1094, 0.3876], ["O", 0.6687, 0.4067, 0.6589], ["O", 0.5482, 0.4419, 0.5698], ["O", 0.6445, 0.6059, 0.4099], ["O", 0.6215, 0.8762, 0.6273], ["B", 0.2598, 0.431, 0.7313], ["O", 0.0359, 0.4104, 0.3065], ["O", 0.3397, 0.8802, 0.4961], ["B", 0.3465, 0.6144, 0.677], ["O", 0.6436, 0.2212, 0.6967], ["O", 0.5279, 0.7526, 0.7804], ["B", 0.8975, 0.8961, 0.8067], ["B", 0.7267, 0.5973, 0.2639], ["B", 0.5686, 0.5333, 0.7553], ["B", 0.3061, 0.1648, 0.8215], ["O", 0.7681, 0.8492, 0.2839], ["O", 0.228, 0.4117, 0.3181], ["O", 0.2679, 0.4002, 0.4003], ["B", 0.8921, 0.6686, 0.5243], ["B", 0.0758, 0.5366, 0.3105], ["B", 0.4265, 0.6738, 0.8037], ["B", 0.2475, 0.2974, 0.598], ["O", 0.1892, 0.0723, 0.8343], ["O", 0.2561, 0.9367, 0.5619], ["B", 0.007, 0.8167, 0.6529], ["O", 0.9237, 0.825, 0.776], ["O", 0.9738, 0.5987, 0.4082], ["B", 0.8349, 0.9761, 0.2905], ["B", 0.8257, 0.8417, 0.5244], ["B", 0.2137, 0.7093, 0.3682], ["B", 0.9749, 0.0539, 0.6816], ["O", 0.7661, 0.8718, 0.4892], ["O", 0.2328, 0.7673, 0.8559], ["O", 0.2817, 0.3567, 0.7617], ["O", 0.3503, 0.2918, 0.8284], ["O", 0.933, 0.2365, 0.745], ["B", 0.2629, 0.8465, 0.535], ["B", 0.4511, 0.3214, 0.5677], ["O", 0.0342, 0.2277, 0.335], ["O", 0.6422, 0.6589, 0.7465], ["B", 0.1487, 0.0659, 0.4041], ["O", 0.5715, 0.5293, 0.6492], ["O", 0.1249, 0.0142, 0.5876], ["B", 0.9687, 0.1836, 0.8616], ["O", 0.2422, 0.5688, 0.6484], ["O", 0.8459, 0.0255, 0.3354], ["O", 0.1889, 0.7225, 0.5474], ["O", 0.7004, 0.6401, 0.3057], ["O", 0.0411, 0.1818, 0.6889], ["O", 0.0574, 0.0073, 0.2499], ["O", 0.9094, 0.8157, 0.6289], ["B", 0.545, 0.8637, 0.5892], ["B", 0.9639, 0.8659, 0.7306], ["B", 0.6532, 0.5033, 0.3995], ["B", 0.5428, 0.6881, 0.545], ["O", 0.9171, 0.0129, 0.6385], ["O", 0.2546, 0.3967, 0.6219], ["O", 0.0868, 0.8056, 0.4388], ["O", 0.874, 0.1742, 0.3929], ["O", 0.9788, 0.291, 0.8793], ["O", 0.179, 0.7984, 0.3634], ["O", 0.8944, 0.0552, 0.2527], ["O", 0.933, 0.583, 0.6428], ["O", 0.4888, 0.4893, 0.7934], ["B", 0.6047, 0.6855, 0.3951], ["O", 0.0747, 0.1734, 0.8564], ["O", 0.3824, 0.1277, 0.8008], ["B", 0.1747, 0.0262, 0.2613], ["O", 0.1793, 0.6116, 0.337], ["O", 0.6246, 0.0708, 0.8896], ["B", 0.7517, 0.0956, 0.409], ["O", 0.9713, 0.9515, 0.8457], ["O", 0.4868, 0.9354, 0.5874], ["O", 0.1467, 0.2116, 0.5725], ["B", 0.5692, 0.8125, 0.6688], ["B", 0.8956, 0.3103, 0.7694], ["B", 0.0083, 0.6789, 0.4473], ["B", 0.3107, 0.4314, 0.3536], ["O", 0.4649, 0.8517, 0.8619], ["O", 0.6544, 0.5714, 0.2241], ["O", 0.3549, 0.5443, 0.7143], ["O", 0.8437, 0.903, 0.5668], ["O", 0.454, 0.1383, 0.2801], ["O", 0.3757, 0.0856, 0.4746], ["O", 0.1083, 0.5047, 0.5402], ["O", 0.642, 0.8271, 0.7075], ["O", 0.1323, 0.6471, 0.7877], ["O", 0.835, 0.5129, 0.3414], ["O", 0.1152, 0.8427, 0.6283], ["B", 0.9016, 0.5476, 0.5957], ["B", 0.5657, 0.5364, 0.6004], ["B", 0.0373, 0.2673, 0.718], ["O", 0.5098, 0.0001, 0.6731], ["O", 0.9245, 0.0871, 0.4821], ["O", 0.955, 0.6373, 0.4919], ["O", 0.9759, 0.4338, 0.7801], ["O", 0.0081, 0.5811, 0.2874], ["B", 0.3498, 0.8528, 0.8653], ["B", 0.8553, 0.5341, 0.3895], ["B", 0.4685, 0.6622, 0.4646], ["O", 0.2301, 0.1241, 0.5161], ["B", 0.3738, 0.3806, 0.7946], ["O", 0.5716, 0.4057, 0.3712], ["O", 0.5844, 0.2908, 0.83], ["B", 0.3513, 0.1477, 0.5093], ["B", 0.047, 0.5507, 0.7605], ["B", 0.3976, 0.9882, 0.4687], ["O", 0.3967, 0.9761, 0.8824], ["O", 0.5666, 0.0294, 0.2875], ["O", 0.0591, 0.4007, 0.6146], ["O", 0.3519, 0.2815, 0.5995], ["O", 0.9778, 0.9808, 0.7177], ["O", 0.8596, 0.756, 0.5122], ["O", 0.7545, 0.4994, 0.4187], ["B", 0.8913, 0.9092, 0.6117], ["B", 0.9172, 0.1454, 0.3529], ["O", 0.5162, 0.6971, 0.4202], ["O", 0.9155, 0.4523, 0.5772], ["B", 0.5103, 0.9755, 0.8787], ["B", 0.938, 0.5206, 0.6827], ["B", 0.146, 0.8597, 0.3959], ["B", 0.1824, 0.4519, 0.6285], ["O", 0.6569, 0.766, 0.3571], ["B", 0.0792, 0.0668, 0.8461], ["O", 0.0008, 0.8015, 0.7015], ["O", 0.7975, 0.9135, 0.7961], ["B", 0.207, 0.2802, 0.4167], ["O", 0.0834, 0.5564, 0.8676], ["O", 0.527, 0.7906, 0.5504], ["B", 0.4952, 0.0743, 0.3073], ["B", 0.152, 0.6514, 0.8366], ["O", 0.4413, 0.7312, 0.6675], ["B", 0.718, 0.3443, 0.6828], ["O", 0.0966, 0.209, 0.2245], ["B", 0.5592, 0.1295, 0.6687], ["O", 0.4424, 0.3183, 0.3036], ["B", 0.0993, 0.3507, 0.3209], ["B", 0.606, 0.4622, 0.6777], ["O", 0.8627, 0.6147, 0.5689], ["B", 0.8059, 0.9888, 0.4718], ["O", 0.5589, 0.1078, 0.7911], ["B", 0.6063, 0.7477, 0.746], ["O", 0.3257, 0.5953, 0.8211], ["O", 0.826, 0.5766, 0.2618], ["O", 0.4366, 0.4819, 0.3451], ["B", 0.6803, 0.1341, 0.7887], ["O", 0.4511, 0.2443, 0.5325], ["B", 0.5322, 0.0505, 0.3926], ["O", 0.1589, 0.6293, 0.4699], ["B", 0.7084, 0.7524, 0.3162], ["O", 0.1746, 0.9796, 0.3849], ["H", 0.1302, 0.8552, 0.2454], ["H", 0.5864, 0.5889, 0.2271], ["H", 0.0544, 0.2564, 0.2192], ["H", 0.5769, 0.0446, 0.2534], ["H", 0.0205, 0.481, 0.8518], ["H", 0.5387, 0.3307, 0.8412], ["H", 0.0624, 0.3514, 0.8903], ["H", 0.6967, 0.0596, 0.8859]]}, "definitions": "The barrier for holes is the channel's valence edge less the insulator's, and that for electrons is the insulator's conduction edge less the channel's. By our own rule, the glass's valence edge passes over one filled level for every 20 anions, which in oxides usually puts it 0.2 to 0.7 eV under the highest, and with nitrogen can put it further. Its conduction edge passes over up to as many empty levels that are spread over fewer than ten atoms.", "run_times": ["r²SCAN and HSE06 on the channel in our DFT code, 2 runs (3 to 12 atoms): 17 to 235 s each on 16 vCPUs (AMD EPYC, Intel Xeon).", "melt, quench and vibrations of the glass with PET-MAD, 6 runs (130 atoms): 1,594 to 1,760 s each on 4 vCPUs (Intel Xeon).", "r²SCAN relaxation of the glass in our DFT code, 6 runs (130 atoms): 505 to 1,236 s each on 16 vCPUs (AMD EPYC, Intel Xeon).", "levels of the glass in our DFT code, once with HSE06 and twice with dielectric-dependent PBE0, 6 runs (130 atoms): 222 to 370 s each on 16 vCPUs (AMD EPYC, Intel Xeon).", "melt and quench of the film with PET-MAD, 16 runs (192 atoms): 2,546 to 3,431 s each on 4 vCPUs (AMD EPYC).", "relaxation of the sheet on the film with PET-MAD and D3, 16 runs (228 atoms): 662 to 949 s each on 4 vCPUs (AMD EPYC).", "r²SCAN+rVV10 relaxation of the stack in our DFT code, 16 runs (228 atoms): 92 to 253 s each on 16 vCPUs (AMD EPYC, Intel Xeon)."]}